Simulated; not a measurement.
{"formula": "Er3CuSnS7", "space_group": "P6_3", "property": "surface energy and band edges", "of": {"face": "(0 0 0 1)", "terminations": ["half a plane of S, with S at 0.41 Å beneath it as cut", "half a plane of S, with Cu at 0.81 Å beneath it as cut"]}, "method": {"name": "r²SCAN on a slab", "program": "our DFT code"}, "notes": ["The cut leaves half of one plane on each side, and a face that ends in a whole plane can have very different values.", "The cut breaks 9.3 Er–S (2.71 to 3.16 Å) and 3.1 Sn–S (2.38 to 2.40 Å) bonds per nm², for the two new faces together.", "The slab's two sides differ, so its energy and stress are their means, and any pair of numbers is in the order of the terminations.", "The slab is bare and stoichiometric. A learned potential (PET-OMat) chose its cut.", "The values leave out spin–orbit coupling.", "The remaining notes are on the crystal's structure and ground state.", "Er is calculated as trivalent, with its 4f electrons held in the core, so their moment and levels are left out. Its PAW file is pslibrary's, regenerated with an added f projector that was set by agreement with VASP.", "r²SCAN puts Cu's and Ag's filled d levels too high, so such a compound's gap is typically 0.6 to 1.1 eV too narrow, and can close.", "The ground state's values with spin–orbit coupling are our DFT code's without it, plus the changes that VASP finds in r²SCAN, since our DFT code can't add it with our PAW files that hold 4f electrons in the core."], "caution": "Some of these results are doubtful; see the notes after them.", "structure": {"cell": {"a": 9.634, "c": 6.234}, "sites": [["Er", "6c", 0.1553, 0.3604, 0], ["Cu", "2a", 0, 0, 0.1217], ["Sn", "2b", "1/3", "2/3", 0.4358], ["S", "2b", "1/3", "2/3", 0.8182], ["S", "6c", 0.0817, 0.5592, 0.2521], ["S", "6c", 0.1191, 0.2628, 0.5859]], "relaxed_in": "r²SCAN", "starting_structure": "a calculated one from the Materials Project", "slab": {"atoms": 144, "thickness_A": 18.7, "surface_cell": {"a": 9.63, "b": 16.69, "gamma": 90.0}}}, "values": {"mean_surface_energy_J_per_m2": null, "ionisation_energy_eV": null, "electron_affinity_eV": null}, "ground_state": {"method": "r²SCAN", "program": "our DFT code", "energy_above_hull_meV_per_atom": 31, "magnetic_order_without_4f_moments": "none"}, "notes_on_the_results": {"notes": ["As cut, the slab has an electric field inside, from a polar cut or from charge that passes between its sides, and it wasn't relaxed. Another termination of this face needn't have one. Such a field tilts a slab's levels, and makes its energy depend on its thickness. So its figures are unreliable, and none is given as a value."], "on_the_method": {"known_error": "None applies, since it gives no value."}}, "run_times": {"this_property": ["The learned potential PET-OMat, first guess at the structure, which DFT may not use (24 atoms): 11 s on 4 vCPUs (AMD EPYC).", "The learned potential PET-OMat, screening and relaxations of candidate slabs, 5 runs (at most 128 atoms): from 76 s (1 face) to 7.6 min (13 faces) on 16 vCPUs (AMD EPYC), summing to 17 min.", "Our DFT code, r²SCAN relaxation in a fixed cell, 8 runs (cell with vacuum): from 34 s (48 atoms, 6 k-points, 5 steps) to 7.3 min (120 atoms, 3 k-points, 11 steps) on 16 vCPUs (Intel Xeon), summing to 17 min.", "Our DFT code, r²SCAN single point, 22 runs: from 23 s (72 atoms, 2 k-points, cell with vacuum) to 60 min (120 atoms, 25 k-points, cell with vacuum) on 16 vCPUs (Intel Xeon), summing to 2.6 h.", "Our DFT code, r²SCAN single point, 6 runs: from 47 s (24 atoms, 28 k-points) to 89 s (24 atoms, 30 k-points) on 4 vCPUs (Intel Xeon), summing to 6.2 min.", "Our DFT code, r²SCAN single point with band energies, 4 runs (bands at 14 k-points, cell with vacuum): from 2.2 min (72 atoms, 12 k-points) to 5.8 min (120 atoms, 8 k-points) on 16 vCPUs (Intel Xeon), summing to 16 min.", "Our DFT code, r²SCAN single point with band energies (24 atoms, 36 k-points, bands at 1 k-point): 51 s on 4 vCPUs (Intel Xeon).", "Our DFT code, HSE06 single point with band energies (24 atoms, 36 k-points, bands at 2 k-points): 4.9 min on 16 vCPUs (Intel Xeon).", "Our DFT code, HSE06 single point, 4 runs (cell with vacuum): from 35 min (48 atoms, 4 k-points) to 55 min (72 atoms, 2 k-points) on 16 vCPUs (Intel Xeon), summing to 2.8 h.", "Together these used 101 vCPU-hours.", "These runs were for 8 cuts of its faces together."]}}